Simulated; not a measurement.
{"formula": "BaCu3Ti4O12", "space_group": "Im-3", "property": "magnetic ground state among collinear orders", "method": {"name": "r²SCAN+U (U = 3 eV on Cu and 1.4 eV on Ti)", "program": "dft", "known_error": "It can choose the wrong order, or give one to a crystal that really has none, and on three antiferromagnets of divalent Cu in our tests, r²SCAN with a U made the strongest coupling 1.3 to 1.9 times the measured one. Its competing phases and elements may have used any of our builds. Put on one zero, their energies agreed within 0.13 meV per atom in nine of ten, but about one magnetic run in fifty ended in another state."}, "notes": ["The moments are spins alone, and a site's is that within a sphere whose radius is about 0.4 of its atom's shortest bond.", "In our tests on ten oxides and oxychlorides of divalent Cu, the gap in r²SCAN with a U missed measured ones by 0.4 eV on average, and was from 1.0 too narrow to 0.4 too wide."], "caution": "Some of these results are doubtful; see the notes after them.", "structure": {"cell": {"a": 7.495}, "sites": [["Ba", "2a", 0, 0, 0], ["Cu", "6b", 0, 0.5, 0.5], ["Ti", "8c", 0.25, 0.25, 0.25], ["O", "24g", 0, 0.1839, 0.3083]], "relaxed_in": "r²SCAN+U (U = 3 eV on Cu and 1.4 eV on Ti)", "starting_structure": "a calculated one from the Open Quantum Materials Database"}, "values": {"magnetic_order": "antiferromagnetic", "kind_of_order_is_decided_in_this_method": true, "net_moment_μB_per_formula_unit": 0.0, "site_moments_μB": {"Cu": [0.7, -0.7], "O": [0.06, -0.06]}, "list_of_orders": [{"order": "the ground state's order (spins opposed in all of the Cu–Cu pairs at 3.75 Å)", "energy_meV_per_magnetic_atom": -2.5}, {"order": "spins opposed in 1/3 of the Cu–Cu pairs at 3.75 Å", "energy_meV_per_magnetic_atom": -1.5}, {"order": "parallel spins", "energy_meV_per_magnetic_atom": 0}, {"order": "spins opposed in 2/3 of the Cu–Cu pairs at 3.75 Å", "energy_meV_per_magnetic_atom": 2.4}]}, "ground_state": {"method": "r²SCAN+U", "program": "dft", "energy_above_hull_meV_per_atom": 74}, "notes_on_the_results": {"notes": ["By their coarse meshes of k-points, the list's energies can be several meV off.", "Spins are opposed in all of the Cu–Cu pairs at 3.75 Å and in none at 5.30 Å. The spins form alternating (111) layers, 2.2 Å apart.", "This is the lowest state found from five collinear starts. The list's distances and energies, per Cu, are from rougher runs with fewer k-points, on the structure relaxed from parallel spins. With the full k-points, and relaxed only where that promised a gain, this state lies 2.5 meV per Cu below parallel spins. Relaxing this order promised next to no gain, so its structure is the one to which the parallel start relaxed. The list leaves out the state without moments, which lies at +586.", "The electrons with a U may settle in several states, and this is the lowest that a search found in this cell."]}}